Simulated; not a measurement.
{"formula": "Tl2Ag2HfTe4", "space_group": "C2/m", "property": "refractive index and optical absorption", "method": {"name": "r²SCAN+rVV10 by independent particles, moved to HSE06's gap, without excitons, local fields, phonons or spin–orbit coupling", "program": "dft", "known_error": "In our tests on 54 crystals with direct gaps over 1.2 eV, it missed the refractive index measured below the gap by 3% on average, while Abbe numbers were about a quarter too high, and absorption near the edge was often only half the measured."}, "notes": ["The onsets share the error of HSE06's gap. In our tests on nine compounds of Cu with an early transition metal, HSE06 was usually too wide, by 0.3 eV on average, and in two such oxides of Ag it was within 0.25.", "The remaining notes are on the crystal's structure and ground state.", "The ground state's two gaps alone don't show whether spin–orbit coupling has inverted the bands.", "r²SCAN+rVV10 puts Cu's and Ag's filled d levels too high, so such a compound's gap is typically 0.6 to 1.1 eV too narrow, and can close."], "caution": "Some of these results are doubtful; see the notes after them.", "values": {"refractive_index_at_long_wavelengths": 3.65, "electronic_permittivity": 13.3, "refractive_index_at_589_nm": 4.5, "refractive_index_at_589_nm_by_polarisation": {"at 20° from c": 4.04, "along b": 4.64, "at 42° from a": 4.79}, "birefringence_at_long_wavelengths": 0.427, "birefringence_at_589_nm": 0.755, "abbe_number": null, "onset_of_direct_absorption_at_1_per_μm_eV": 0.71, "onset_above_band_gap_eV": 0.1, "onset_of_direct_absorption_at_10_per_μm_eV": 1.75, "direct_absorption_at_589_nm_per_μm": 26, "efficiency_of_an_ideal_solar_cell_0.5_μm_thick_by_direct_absorption_percent": 17.9}, "structure": {"cell": {"a": 16.043, "b": 4.25, "c": 8.263, "beta": 111.85}, "sites": [["Tl", "4i", 0.1368, 0, 0.5876], ["Ag", "4i", 0.3129, 0, 0.0213], ["Hf", "2a", 0, 0, 0], ["Te", "4i", 0.1932, 0, 0.2125], ["Te", "4i", 0.4927, 0, 0.2384]], "relaxed_in": "r²SCAN+rVV10", "starting_structure": "a calculated one from the Alexandria database"}, "ground_state": {"method": "r²SCAN+rVV10", "program": "dft", "energy_above_hull_meV_per_atom": 21, "magnetic_order": "none"}, "notes_on_the_results": {"notes": ["Every transition is moved up by 0.31 eV, which makes the least direct gap 0.61 eV, as in HSE06. That is also its band gap.", "The transition across r²SCAN+rVV10's least direct gap, at Γ, is weak: its Kane energy 2|p|²/m is 0.24 eV, as a mean over polarisations. The first transition at that point whose mean Kane energy is 1 eV or more lies 1.33 eV higher.", "Some polarisation reaches 1 per μm at 0.63 eV, and at 1.15 eV all of them do, a spread of 0.52 eV. The first polarisation lies along b and the last nearly perpendicular to the ab plane, 90° apart.", "Up to 8 eV, the mean ε₂, smoothed by 0.1 eV, has peaks of 2.4 at 1.0 eV, 15 at 2.3 eV and 15 at 3.5 eV.", "Light of 589 nm lies above the direct gap, so the index there is the real part of a complex one, which we haven't tested and which can change fast with the wavelength. The mean index doesn't rise from 656 nm to 486, where it is 4.48 and 3.66, so it has no Abbe number.", "Sunlight (AM1.5G) offers 61.8 mA/cm² above the band gap of 0.61 eV, of which a film 500 nm thick on a mirror, with no reflection at its front, absorbs 57.2. With only the radiative loss of a perfect absorber with that gap, a film's efficiency would be 17.9%. That is as uncertain as the absorption near the edge.", "The shift exceeds the gap that it corrects, so the strength of the absorption near the edge is uncertain. If p, d or f levels of Tl and Te form a band edge, spin–orbit coupling mixes them, which can brighten a weak or forbidden transition, though not one that parity forbids, and can shrink the spread between polarisations.", "Spin–orbit coupling, which is left out, narrows the least direct gap by 0.10 eV, and may move the onsets by as much.", "Spin–orbit coupling may invert these bands, which would make this spectrum's edge false."]}, "run_times": {"this_property": ["HSE06 single point with band energies, 2 runs (9 atoms, 80 k-points): 42 s (bands at 6 k-points) and 45 s (bands at 5 k-points) on 16 vCPUs (Intel Xeon).", "HSE06 single point (9 atoms, 80 k-points): 18 s on 16 vCPUs (AMD EPYC).", "r²SCAN+rVV10 single point with independent-particle optics (9 atoms, 135 k-points, 129 bands, k·p interpolation between the k-points): 93 s on 4 vCPUs (Intel Xeon).", "r²SCAN+rVV10 single point with independent-particle optics (9 atoms, 135 k-points, 1 k-point for the optics, 18 empty bands): 49 s on 4 vCPUs (Intel Xeon).", "Together these used 37 vCPU-minutes."]}}